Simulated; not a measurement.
{"formula": "CsNa2GaF6", "space_group": "R3", "property": "orbital make-up of the electronic states", "method": {"name": "r²SCAN, with Löwdin's projections of the states", "program": "our DFT code", "known_error": "In our tests on 61 crystals, our DFT code and VASP agreed within 0.05 eV on a centre and 1 point on a share nine times in ten, but another choice of orbitals often changes a share by 10 to 60% of itself, and typically moves a centre by 0.1 eV, or by 0.3 for an early metal's d and 0.7 for a metal's p."}, "notes": ["Our DFT code projects the states on free atoms' orbitals, made orthogonal by Löwdin's method, and our own script averages over energy, so counts and shares are approximate.", "A shell's centre is the mean energy of the middle 80% of its filled states, over all its element's atoms, and its marks are the means around their 10% and 90% points. Its count includes its share of the bonds, so a formally empty shell has one too.", "What a shell has below the lowest energy that is counted, as in the 2s bands of N, O and F, is left out, so its count can be short.", "Energies are from the valence-band top, and states are counted down to −12 eV, or −17 for Cs 5p and Ga 4s. A shell may have gaps between its marks, so its centre is a mean and needn't be a level. Weight in a distant band can pull a mark far out, and the centre too.", "The shares of the highest filled and the lowest empty state are means over any states that are degenerate with them. Those within 0.3 eV can differ, since a flatter band nearby can outweigh that state.", "The empty d shell of Cs isn't projected on, so the other atoms' shares take in part of that weight.", "These states are calculated without spin–orbit coupling, which would split Cs 5p.", "The remaining notes are on the crystal's structure and ground state.", "The gap of a halide in r²SCAN is typically 25 to 35% too narrow, by our tests."], "caution": "Some of these results are doubtful; see the notes after them.", "values": {"filled_shells": {"Cs 5p": {"electrons_per_atom": 5.9, "centre_eV": -4.39, "lower_mark_eV": -4.6, "upper_mark_eV": -2.6}, "Ga 4s": {"electrons_per_atom": 0.4, "centre_eV": -4.33, "lower_mark_eV": -4.7, "upper_mark_eV": -4.0}, "Ga 4p": {"electrons_per_atom": 0.6, "centre_eV": -2.46, "lower_mark_eV": -3.1, "upper_mark_eV": -1.9}, "F 2p": {"electrons_per_atom": 5.7, "centre_eV": -1.05, "lower_mark_eV": -3.0, "upper_mark_eV": -0.2}}, "shares_within_0.3_eV_of_the_valence_band_top_percent": {"F 2p": 97, "the rest": 3}, "shares_within_0.3_eV_of_the_conduction_band_bottom_percent": {"Ga 4s": 11, "F 2p": 5, "Ga 4p": 1, "the rest": 82}, "shares_of_the_highest_filled_state_percent": {"F 2p": 95, "the rest": 5}, "shares_of_the_lowest_empty_state_percent": {"Ga 4s": 10, "F 2p": 4, "Ga 4p": 1, "the rest": 85}}, "structure": {"cell": {"a": 5.835, "c": 15.842}, "sites": [["Cs", "3a", 0, 0, 0], ["Na", "3a", 0, 0, 0.2147], ["Na", "3a", 0, 0, 0.7359], ["Ga", "3a", 0, 0, 0.5386], ["F", "9b", 0.0473, 0.2969, 0.4757], ["F", "9b", 0.1469, 0.7704, 0.2822]], "relaxed_in": "r²SCAN", "starting_structure": "a calculated one from the Alexandria database"}, "ground_state": {"method": "r²SCAN", "program": "our DFT code", "energy_above_hull_meV_per_atom": 75, "magnetic_order": "none"}, "notes_on_the_results": {"notes": ["The highest energy at which Cs 5p holds most of the states is −3.87 eV, and the next band begins 1.15 eV above that.", "The rest of the states lies in shells that aren't named, such as most elements' outer s, or in no orbital, as between the atoms. At the conduction-band bottom it is so large that the named shells are a poor description. Most metals' empty p shells aren't projected on, so their neighbours' counts and shares take in part of that weight."]}, "run_times": {"this_property": ["Our DFT code, r²SCAN single point with density of states (10 atoms, 5×5×5 k-mesh, 12×12×12 k-mesh for the density of states): 26 s on 16 vCPUs (Intel Xeon)."]}}